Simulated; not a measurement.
{"formula": "ScBO3", "space_group": "R-3c", "property": "point defect", "of": {"defect": "B vacancy"}, "method": {"name": "r²SCAN supercell at one k-point, searched from several starting structures in PBEsol, corrected for its size, and set against HSE06's band edges", "program": "VASP 6.6.1, with our DFT code for the band edges and the permittivity, and pydefect 0.10.1 for the correction", "known_error": "This sort of defect wasn't checked systematically, but donors' levels deeper than 0.1 eV were 0.4 eV from measured ones on average, and anion vacancies' 0.6 eV, and localised holes were up to 0.8 eV too deep; formation energies were 0.5 eV off for Schottky and Frenkel pairs, nearly all in halides, and a like calculation of neutral oxygen vacancies was 0.8 eV off."}, "notes": ["Charges from +3 to −3 were calculated, in a supercell of 80 atoms whose images lie 9.5 Å apart. There, at one mean-value k-point, away from Γ, VASP relaxed 35 defect structures with PBEsol, and then, with r²SCAN, the best at each charge that the defect held. A relaxation stops, often at its first step in the second functional, once it is predicted to gain under 4 meV more in the first or 8 meV in the second, and that gain is counted. One that runs out of steps may have up to 50 meV left. The size correction (after Kumagai and Oba) uses a static permittivity of 12.6 to 13.4 by axis.", "The remaining notes are on the crystal's structure and ground state.", "The gap in r²SCAN is typically 20 to 30% too narrow, by our tests."], "caution": "Some of these results are doubtful; see the notes after them.", "structure": {"cell": {"a": 4.763, "c": 15.302}, "sites": [["Sc", "6b", 0, 0, 0], ["B", "6a", 0, 0, 0.25], ["O", "18e", 0.2893, 0, 0.25]], "relaxed_in": "r²SCAN", "starting_structure": "a measured one from the Crystallography Open Database"}, "values": {"host_band_gap_eV": 6.3, "stable_charges": [2, 1, -2, -3], "transition_levels": [{"charges": "+2/+1", "above_valence_band_eV": 1.45, "below_conduction_band_eV": 4.85}, {"charges": "+1/-2", "above_valence_band_eV": 2.44, "below_conduction_band_eV": 3.86}, {"charges": "-2/-3", "above_valence_band_eV": 2.75, "below_conduction_band_eV": 3.55, "kind": "hole localised at the defect"}], "formation_energy_with_fermi_level_at_valence_band_top_eV": {"+2": 0.94, "+1": 2.39, "0": 5.06, "-1": 7.4, "-2": 9.71, "-3": 12.45}, "formation_energy_with_fermi_level_in_mid_gap_eV": 3.0, "growth_for_these_energies": {"favours_the_defect": "most", "chemical_potentials_from_elements_at_0_K_eV": {"B": -5.07}, "in_equilibrium_with": ["O₂ gas at 1000 K and 1 bar", "solid Sc₂O₃ from the Materials Project"]}, "opposite_growth": {"chemical_potentials_from_elements_at_0_K_eV": {"B": -0.15}, "in_equilibrium_with": ["solid Sc₂O₃ from the Materials Project", "solid B₆O from the Materials Project"], "adds_to_formation_energy_eV": 4.92}, "unpaired_electrons": {"+2": 1, "+1": 0, "-2": 1, "-3": 0}, "capture_of_a_carrier": {"charge_before": -2, "captures": "electron", "zero_phonon_line_eV": 3.55, "relaxation_energy_eV": 1.16, "mean_phonon_energy_meV": 63, "huang_rhys_factor": 18.4, "classical_barrier_to_nonradiative_capture_eV": 1.23, "emission_peak_if_radiative_eV": 2.39, "emission_width_at_300_K_eV": 0.7}}, "ground_state": {"method": "r²SCAN", "program": "our DFT code", "energy_above_hull_meV_per_atom": 0, "magnetic_order": "none"}, "notes_on_the_results": {"notes": ["Aligned by the mean electrostatic potential, HSE06's valence-band top lies 0.82 eV below r²SCAN's, and its conduction-band bottom 0.64 eV above r²SCAN's, whose gap is 4.84 eV with the supercell's settings. Unless it is said below, a deep level stays put while those edges move, so its depth changes by that edge's shift.", "The level (+1/−2) takes more than one electron at once (negative U), and there the charge 0 lies 0.23 eV higher and −1 lies 0.14 eV higher. At the level (−2/−3) the hole is localised on a single O (one with 2 Sc neighbours). Its energy is taken from the orbital that it empties, in the distorted cell with that orbital filled, since r²SCAN would spread it out, and moves with the valence-band top from r²SCAN to HSE06.", "At a charge of −3, its 3 nearest O (at first 1.38 Å away) move about 0.25 Å outwards. At a charge of +1, one O atom nearby moves 1.2 Å, into the empty site, and then has 2 O at 1.44 Å. At a charge of +2, with one unpaired electron and 92% of the atoms' spin on three O, one O atom nearby moves 1.3 Å, into the empty site, and then has 2 O at 1.35 Å. At a charge of −2 the defect has the localised hole. 68% of its orbital is on one O. The O's 2 bonds to Sc, of 1.88 Å, lengthen by 0.14 Å.", "At a charge of −1 it or the atoms near it can rearrange, but the best such structure that was found misses being stable by 0.14 eV where it comes nearest: its 3 nearest O (at first 1.38 Å away) move by up to 0.3 Å outwards and 0.3 Å inwards, and two O have formed a bond of 1.47 Å.", "At a charge of −2 the defect can capture an electron from the conduction-band bottom, which frees 3.55 eV. The atoms then move, by 1.7 amu^½ Å in mass-weighted distance, and give 1.16 eV to phonons, so the emission peaks at 2.39 eV. Of that relaxation, 0.42 eV is the correction for the cell's size, mostly for the ions' polarisation beyond it. The motion and its forces are only those within the cell. By the forces that set off that motion, the phonons' mean energy is 63 meV, and so the Huang–Rhys factor is 18. That makes the band 0.64 eV wide at half its height in the cold, and 0.70 eV at 300 K. The two states' parabolas cross 1.2 eV up, which is the classical barrier to capture without light. Any error in HSE06's gap passes into these energies. Stiff modes rule the phonons' mean energy, so the Huang–Rhys factor is a lower bound. The electron is taken from its band's edge, though by this method it first traps itself in this crystal, by 0.46 eV, which would lower the zero-phonon line by as much. In our tests in GaN, this method's emission peaks were 0.15 to 0.9 eV too low.", "At a charge of +2 at least one starting structure didn't settle, or rearranged the whole cell, and is left out. At a charge of −1 or above, the vacancy's holes can bond the anions around it in many ways. So further starting structures brought those anions together, or moved one towards the empty site. The most promising new structures, if any, were also relaxed in r²SCAN, and count where it finds them clearly lower. A still lower one isn't ruled out.", "These further numbers aren't settled. A state at a charge of +3 isn't counted, since this method can't put a further, loosely held hole on the same footing as the trapped first one. If it is counted, then by r²SCAN's own states, at +3, +2, +1, 0, −1, −2 and −3, without the trapped one, (+3/+2) lies 0.04 eV above the valence-band top.", "By this method a hole also traps itself in the perfect crystal, by 0.74 eV, so no more than the rest of its depth binds it to the defect.", "O₂ is taken as no richer than at 1000 K and 1 bar, and all else is at 0 K. With the Fermi level less than 2.15 eV below the conduction-band bottom its energy is below zero, so it would form until it had pushed the Fermi level back.", "The size correction reaches 1.5 eV, so the energy at a charge of −3 is less sure. Only the nearest neighbours are listed, so longer bonds may be left out. HSE06 often makes so wide a gap too narrow, by a few tenths of an eV or, in the widest, by over 2 eV, so levels may lie further from one edge or both than is given, and one just inside the true gap may be missed. The edges' error also passes into the formation energies of charged states, and of those with a shallow or localised carrier."]}, "run_times": {"this_property": ["Our DFT code, r²SCAN single point (10 atoms, 108 k-points): 5 s on 4 vCPUs (AMD EPYC).", "Our DFT code, HSE06 single point with band energies (10 atoms, 4×4×4 k-mesh, bands at 1 k-point): 11 s on 16 vCPUs (AMD EPYC).", "Our DFT code, r²SCAN single point with band energies (10 atoms, 196 k-points, bands at 4 k-points): 7 s on 4 vCPUs (AMD EPYC).", "Our DFT code, r²SCAN DFPT Γ-point phonons, permittivity and Born charges with their ground state (10 atoms, 108 k-points, further k-points of its own for the field's response): 11 s on 16 vCPUs (AMD EPYC).", "pydefect, finite-size charge corrections, 44 runs: 2 to 5 s each on 4 vCPUs, summing to 2.0 min.", "Its runs, timed or not, include those on the perfect crystal, and any on an element, but not those behind its hull of competing phases."]}}